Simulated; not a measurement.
{"formula": "MnPtAsO6", "space_group": "C2/c", "property": "magnetic moments under pressure", "method": {"name": "r²SCAN+U (U = 1.7 eV on Mn), from cells of slightly less and more volume with the shape and atoms relaxed, at 0 K", "program": "dft", "known_error": "In our tests of r²SCAN on three strongly magnetic metals, the net moment's fall with pressure was within 12% of the measured one in two of them, but three times too small in YFe₂, and in 29 crystals whose d ln m/d ln V was 1 or more, another meta-GGA found no magnetic order in half, and typically differed by a factor of two in the rest."}, "notes": ["The values leave out spin–orbit coupling.", "The remaining notes are on the crystal's structure and ground state.", "r²SCAN+U can choose the wrong magnetic order, or give one to a crystal that really has none.", "With a U, an order of the d orbitals can distort a crystal far more than it really does."], "caution": "Some of these results are doubtful; see the notes after them.", "values": {"log_moment_slope_with_log_volume": 1.02, "hydrostatic_bulk_modulus_GPa": 139}, "structure": {"cell": {"a": 5.048, "b": 8.452, "c": 8.714, "beta": 93.64}, "sites": [["Mn", "4a", 0, 0, 0], ["Pt", "4e", 0, 0.3307, 0.25], ["As", "4e", 0, 0.6634, 0.25], ["O", "8f", 0.139, 0.49, 0.6341], ["O", "8f", 0.1492, 0.1805, 0.6327], ["O", "8f", 0.1826, 0.1673, 0.1284]], "relaxed_in": "r²SCAN+U (U = 1.7 eV on Mn)", "starting_structure": "a calculated one from the Alexandria database"}, "ground_state": {"method": "r²SCAN+U", "program": "dft", "energy_above_hull_meV_per_atom": 50, "magnetic_order": "ferromagnetic", "kind_of_order_is_decided_in_this_method": false}, "notes_on_the_results": {"notes": ["With 2% less and more volume (steps of 0.02 in ln V), and the shape and atoms relaxed, in the same magnetic order, the pressure changes by +3.06 and −2.50 GPa, which is a bulk modulus of 139 GPa. Each 1% of volume changes a by 0.18%, b by 0.20% and c by 0.63%, and the angles too.", "The integral of the spin density's size, which is 0.49 μB per atom, changes by −1.67% when squeezed and by +2.42% when stretched, so d ln m/d ln V is 1.02. The net moment doesn't change.", "Its elastic constants didn't settle whether the structure is mechanically stable, and these results are for it with its symmetry kept.", "The remaining notes are on the crystal's structure and ground state.", "The crystal's relaxation began in space group P-31c with 18 atoms in the primitive cell, and didn't keep that symmetry.", "The gap depends on the magnetic order: on the k-points of the final runs in r²SCAN+U, an order with opposed spins at +10.1 meV per Mn has a gap of about 0.3 eV, where the given order has none.", "The crystal comes out as a metal with its U, which suits insulators: a U favours moments, and an order of charges or orbitals that would open a gap can be missed."]}, "run_times": {"this_property": ["r²SCAN+U relaxation in a fixed cell, 9 runs (18 atoms, 500 k-points, spin-polarised): from 50 s (1 step) to 2.6 min (6 steps) on 16 vCPUs (AMD EPYC), summing to 13 min."]}}